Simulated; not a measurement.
{"formula": "BaSr5Au3", "space_group": "P2/m", "property": "electric field gradients and quadrupole couplings", "method": {"name": "r²SCAN", "program": "dft", "known_error": "In our tests on 74 crystals, 83 quadrupole couplings of various elements lay typically 10% from the measured ones, and within 25% four times in five, though small ones can be far off."}, "notes": ["Spin–orbit coupling is left out, which can move the gradients at and beside Au. In our tests it moved some heavy elements' by next to nothing, and Bi's in Bi₂Se₃ by over half."], "caution": "Some of these results are doubtful; see the notes after them.", "structure": {"cell": {"a": 7.34, "b": 4.611, "c": 22.801, "beta": 90.77}, "sites": [["Ba", "2m", 0.2692, 0, 0.2255], ["Sr", "2m", 0.2603, 0, 0.8919], ["Sr", "2m", 0.2807, 0, 0.5603], ["Sr", "2n", 0.2157, 0.5, 0.3968], ["Sr", "2n", 0.2343, 0.5, 0.7232], ["Sr", "2n", 0.2374, 0.5, 0.0551], ["Au", "1a", 0, 0, 0], ["Au", "1h", 0.5, 0.5, 0.5], ["Au", "2m", 0.0082, 0, 0.664], ["Au", "2n", 0.4878, 0.5, 0.8366]], "relaxed_in": "r²SCAN", "starting_structure": "a calculated one from the Alexandria database"}, "values": {"sites": null}, "ground_state": {"method": "r²SCAN", "program": "dft", "energy_above_hull_meV_per_atom": 3, "magnetic_order": "none"}, "notes_on_the_results": {"notes": ["The gradients are for atoms at rest. Vzz is the tensor's principal value of largest size, in 10²¹ V/m², and η its asymmetry. C_Q is the size of eQVzz/h, for ¹⁹⁷Au, which has spin 3/2 and Q = +547 mb (Stone, IAEA, INDC(NDS)-0833, 2021). A site's number counts its element's sites in the structure's order. None is given as a value, since a gradient at Au didn't settle.", "At Au1, Vzz = ±3.17 and η = 0.99, so ¹⁹⁷Au has C_Q = 41.9 MHz and its NQR line at 24.1 MHz. A coarser mesh of k-points changes it by 7%.", "The gradient at Au2 didn't settle, since its Vzz of about −1.39 changes by 0.56 on a coarser mesh of k-points.", "At Au3, Vzz = +2.06 along its bonds to Ba and Sr and η = 0.78, so ¹⁹⁷Au has C_Q = 27.3 MHz and its NQR line at 15.0 MHz. A coarser mesh of k-points changes it by 15%.", "At Au4, Vzz = −10.2 towards a neighbouring Sr and η = 0.03, so ¹⁹⁷Au has C_Q = 135 MHz and its NQR line at 67.6 MHz.", "By Löwdin's projections, Au1's d orbitals hold 9.69 electrons, and dxy + dx²−y² − (dxz + dyz)/2 − dz² is 0.00, with z along the axis of Vzz; Au3's d orbitals hold 9.69 electrons, and dxy + dx²−y² − (dxz + dyz)/2 − dz² is +0.01, with z along the axis of Vzz; Au4's d orbitals hold 9.69 electrons, and dxy + dx²−y² − (dxz + dyz)/2 − dz² is 0.00, with z along the axis of Vzz. These counts move charge from anions to cations, so they compare only between sites with like neighbours, and to about 0.03 electron. A positive imbalance makes Vzz more positive, but uneven p orbitals, which aren't counted, often outweigh it.", "Vzz at other sites: Ba −6.81 (with η = 0.83, so of unsure sign), Sr1 +4.48 (with η = 0.83, so of unsure sign), Sr2 +4.95, Sr3 +5.02 (with η = 0.83, so of unsure sign), Sr4 +5.46, Sr5 +5.12 (with η = 0.81, so of unsure sign).", "At another element's site that isn't called unsure, a coarser mesh of k-points may change the gradient by up to a quarter, or by 0.04 × 10²¹ V/m² where it is small.", "The remaining notes are on the crystal's structure and ground state.", "The crystal's relaxation moved far from the starting structure."]}, "run_times": {"this_property": ["r²SCAN single point with electric field gradients, 2 runs (18 atoms, 800 eV cutoff): 71 s (140 k-points) and 2.3 min (252 k-points) on 16 vCPUs (AMD EPYC).", "r²SCAN single point (18 atoms, 140 k-points): 41 s on 16 vCPUs (AMD EPYC).", "Together these used 67 vCPU-minutes."]}}